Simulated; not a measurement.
{"title": "The residual resistivity of NiAl (CsCl type) with N between the sites, 11.8 for each 100 of all its sites", "composition, at.%": {"Ni": 44.7, "Al": 44.7, "N": 10.5}, "the perfect crystal": "NiAl (CsCl type), Pm-3m (221)", "series": ["The residual resistivity of NiAl (CsCl type) with N between the sites", "The residual resistivity of NiAl (CsCl type) with defects, about 12 for each 100 of all the crystal's sites", "The residual resistivity of conductors with N between the sites, about 12 for each 100 of all the crystal's sites"], "method": "The Kubo–Greenwood formula, summed by our own script on the levels and velocities of plane-wave PAW DFT in VASP 6.6.1, in r²SCAN, PBEsol and LDA, all on structures that PBEsol relaxed at 520 eV on 2×2×2 k-points. Each method has one self-consistent run on each cell, on 8 other inequivalent k-points, at 400 eV, with a Gaussian smearing of 0.1 eV and the PBE PAW datasets N, Al and Ni. These cells have no spin, since PBEsol, begun with parallel moments, had kept none over 0.15 μB by the end of its relaxation, though its iterations can lose weak ones. A periodic cell conducts perfectly by itself, so each one's conductivity, as a mean over directions, was summed with an added scattering rate η of 0.1 to 0.5 eV (a Lorentzian's half width), and fitted to 1/(ρ + aη) + cη. The result is the cells' mean ρ, and the extrapolation is our own. The atoms are at rest, so it leaves out phonons, as well as grain boundaries, surfaces, spin–orbit coupling and localisation beyond the cell.", "structures found by": "Three supercells of different shapes each had 106 Ni and 106 Al sites. In each, 25 N atoms were put at random, but at least 2.45 Å apart, on images of one place. That place is the lowest that the learned potential PET-MAD found for a lone one, by relaxing it from 4 holes and points between neighbours. Each cell was shaken and relaxed on PET-MAD, and PBEsol then relaxed its atoms and its cell. The disorder is frozen in, and wasn't annealed. We didn't calculate whether the crystal would hold so much, or would hold it in this form, so a real film may instead have other defects, clusters or a second phase.", "our tests": "We compared about 680 of our results with about 3 defects for each 100 sites, in PBEsol, with the dilute limit by another method and program, which they needn't match exactly. In hosts with ample carriers, about 530 defects with no spin gave a median of 0.99 times that limit, with four fifths between 0.78 and 1.22 times, and all between 0.3 and 2.5. Another 70 weak scatterers, whose limit is under 5 µΩ·cm, gave 0.8 to 2.3 times, and 34 that were run with spin 0.2 to 1.9. In semimetals and other hosts with few carriers, 46 gave 0.1 to 3.3 times. That leaves out the cases that we call unresolved and ten whose guests lay in another place, and no larger amount was compared. The functionals share these errors, so their spread is no bound on them.", "lab check": "This method narrowly passed its lab check on crystals. r²SCAN (or PBEsol, for three with moments) was off by a factor of 1.32 on average, where our limit for passing is 1.35, against the measured residual resistivities of 21 crystals with 2 to 26% of vacancies or solutes. It gave 0.6 to 1.3 times the measured value, but 3.5 times for one nitride whose perfect crystal is unstable. It put in the right order all ten pairs that differ only in amount, and whose measured values differ by over 20%. None had interstitials or exchanged atoms, and none was of NiAl, TiN, Ru, Mo, Rh or Ir.", "results": {"r²SCAN": {"the residual resistivity, in µΩ·cm": 166, "the same from each cell alone, µΩ·cm": [167, 158, 171], "the same from η of 0.2 to 0.6 eV, µΩ·cm": 165, "the same for the perfect crystal, which should give zero, µΩ·cm": 0.3, "states at the Fermi level, per eV and atom": 0.34, "the perfect crystal's states there": 0.38}, "PBEsol": {"the residual resistivity, in µΩ·cm": 158, "the same from each cell alone, µΩ·cm": [159, 152, 163], "the same from η of 0.2 to 0.6 eV, µΩ·cm": 158, "the same for the perfect crystal, which should give zero, µΩ·cm": 0.3, "states at the Fermi level, per eV and atom": 0.36, "the perfect crystal's states there": 0.39}, "LDA": {"the residual resistivity, in µΩ·cm": 156, "the same from each cell alone, µΩ·cm": [157, 151, 161], "the same from η of 0.2 to 0.6 eV, µΩ·cm": 156, "the same for the perfect crystal, which should give zero, µΩ·cm": 0.3, "states at the Fermi level, per eV and atom": 0.35, "the perfect crystal's states there": 0.39}}, "the methods' range, as % of their mean": 6, "the resistivity over the number of defects for each 100 of all the sites, µΩ·cm": {"r²SCAN": 14, "PBEsol": 13, "LDA": 13}, "each element's rough share of the states at the Fermi level within the atoms' spheres, in r²SCAN, %": {"Ni": 88, "Al": 6, "N": 6}, "the relaxed cells, in PBEsol": {"density, g/cm³": 5.81, "the perfect crystal's density, g/cm³": 6.09, "swelling over the perfect crystal with as many sites, % by volume (unsure by 0.5 points or more)": 8.8, "a guest's mean number of host atoms within 1.25 times its distance from the second nearest": {"Al": 3.7, "Ni": 2.1}, "the largest principal strain of any cell against the perfect crystal, at equal volumes, % (unsure by up to 2 points)": 2.2, "rms move of the atoms from their sites, Å": 0.28, "shortest and typical distance from an atom of the first element to the nearest of the second, Å": {"N–N": [2.68, 3.08], "N–Al": [1.83, 1.91], "N–Ni": [1.85, 1.9], "Al–Al": [2.62, 2.77], "Al–Ni": [2.26, 2.38], "Ni–Ni": [2.3, 2.57]}}, "the first cell": {"vectors, Å": [[0.013, -11.58, 6.01], [2.862, -5.76, -11.955], [14.675, 2.909, 3.066]], "atoms, Å": [["N", 12.04, -7.55, -2.51], ["N", 3.03, -7.2, -0.02], ["N", 8.6, -11.78, -4.43], ["N", 8.76, -5.47, 4.45], ["N", 3.27, -9.94, -8.8], ["N", 8.75, -4.42, -3.09], ["N", 8.66, -10.08, 3.26], ["N", 7.16, -10.06, -5.9], ["N", 8.78, -14.55, -4.52], ["N", 11.68, -5.72, -7.33], ["N", 10.35, -3.18, -5.63], ["N", 11.59, -8.5, -7.47], ["N", 14.55, -8.66, -1.46], ["N", 14.65, -5.9, -1.36], ["N", 4.33, -6.36, -8.77], ["N", 4.28, -2.75, -5.73], ["N", 2.94, -11.84, 1.5], ["N", 4.38, -14.39, -5.91], ["N", 8.84, -8.51, -7.51], ["N", 2.76, -2.76, 1.59], ["N", 7.34, 0.18, -0.22], ["N", 4.33, -5.51, -6.15], ["N", 13.02, -10.96, -2.65], ["N", 11.69, -10.01, -0.14], ["N", 13.08, -8.65, 6.09], ["Al", 4.42, -10.08, -7.31], ["Al", 4.35, -15.83, -4.57], ["Al", 4.34, -13.05, -4.47], ["Al", 4.3, -13.27, -1.36], ["Al", 4.37, -10.17, -4.3], ["Al", 4.48, -10.3, -1.45], ["Al", 4.32, -10.32, 1.53], ["Al", 4.44, -10.08, 4.42], ["Al", 4.22, -7.18, -7.06], ["Al", 4.38, -7.3, -4.31], ["Al", 4.37, -7.25, -1.45], ["Al", 4.38, -7.19, 1.4], ["Al", 4.41, -7.11, 4.16], ["Al", 4.29, -4.57, -7.78], ["Al", 4.31, -4.36, -4.59], ["Al", 4.37, -4.31, -1.54], ["Al", 4.25, -4.17, 1.41], ["Al", 7.32, -9.87, -7.76], ["Al", 4.38, -13.06, 1.64], ["Al", 4.27, -1.49, -1.62], ["Al", 4.28, -1.48, 1.42], ["Al", 7.33, -15.83, -4.59], ["Al", 7.31, -13.15, -4.28], ["Al", 7.25, -13.06, -1.39], ["Al", 7.27, -10.32, -4.06], ["Al", 7.3, -10.2, -1.29], ["Al", 7.44, -10.16, 1.65], ["Al", 7.22, -10.04, 4.45], ["Al", 7.44, -7.13, -7.4], ["Al", 7.27, -7.3, -4.13], ["Al", 7.18, -7.31, -1.34], ["Al", 7.15, -7.2, 1.39], ["Al", 7.35, -6.96, 4.32], ["Al", 10.07, -13.09, -4.53], ["Al", 7.34, -4.44, -7.43], ["Al", 7.3, -4.35, -4.33], ["Al", 7.39, -4.34, -1.55], ["Al", 7.3, -4.28, 1.23], ["Al", 7.32, -4.16, 4.4], ["Al", 7.35, -13.08, 1.63], ["Al", 7.3, -1.35, -1.5], ["Al", 7.34, -1.27, 1.25], ["Al", 10.23, -7.12, -7.41], ["Al", 7.38, -10.07, 7.31], ["Al", 10.33, -13.12, -1.19], ["Al", 9.94, -10.35, -4.47], ["Al", 10.18, -10.22, -1.25], ["Al", 10.35, -10.08, 1.51], ["Al", 10.21, -10.1, 4.41], ["Al", 10.21, -7.4, -4.21], ["Al", 10.48, -7.36, -1.32], ["Al", 10.3, -7.04, 1.56], ["Al", 10.1, -6.94, 4.36], ["Al", 13.09, -12.97, -4.4], ["Al", 10.27, -4.39, -7.2], ["Al", 10.26, -4.45, -4.24], ["Al", 10.27, -4.38, -1.39], ["Al", 10.31, -4.29, 1.48], ["Al", 10.18, -4.16, 4.5], ["Al", 10.44, -1.66, -4.39], ["Al", 10.44, -1.45, -1.41], ["Al", 10.36, -1.48, 1.49], ["Al", 13.04, -7.15, -7.42], ["Al", 10.24, 1.64, 1.45], ["Al", 13.16, -12.75, -1.6], ["Al", 13.3, -10.14, -4.4], ["Al", 13.3, -10.06, -1.08], ["Al", 13.16, -10.12, 1.73], ["Al", 13.16, -10.01, 4.64], ["Al", 13.13, -7.41, -4.17], ["Al", 13.29, -7.21, -1.15], ["Al", 13.27, -7.1, 1.84], ["Al", 13.24, -7.2, 4.62], ["Al", 13.19, -7.22, 7.43], ["Al", 13.09, -4.35, -7.46], ["Al", 13.22, -4.3, -4.41], ["Al", 13.29, -4.43, -1.3], ["Al", 13.16, -4.23, 1.72], ["Al", 13.2, -4.25, 4.56], ["Al", 16.2, -10.1, -4.68], ["Al", 13.26, -1.53, -4.19], ["Al", 13.19, -1.46, -1.36], ["Al", 13.14, -1.41, 1.58], ["Al", 13.08, -1.32, 4.46], ["Al", 13.13, 1.57, 1.49], ["Al", 15.83, -4.22, -7.64], ["Al", 15.97, -12.91, -1.49], ["Al", 16.04, -10.06, -1.31], ["Al", 16.07, -10.26, 1.61], ["Al", 1.4, -13.02, 1.6], ["Al", 16.37, -7.11, -4.61], ["Al", 16.07, -7.28, -1.3], ["Al", 1.43, -10.09, -1.44], ["Al", 1.54, -10.22, 1.42], ["Al", 1.44, -9.93, 4.61], ["Al", 16.02, -4.25, -4.48], ["Al", 16.05, -4.47, -1.22], ["Al", 1.55, -7.15, -1.38], ["Al", 1.62, -7.26, 1.36], ["Al", 4.38, -12.95, -7.4], ["Al", 16.0, -1.54, -4.41], ["Al", 1.29, -4.38, -4.34], ["Al", 1.27, -4.29, -1.54], ["Al", 1.37, -4.15, 1.49], ["Al", 1.35, -1.43, -1.53], ["Al", 4.32, -7.06, -10.57], ["Ni", 0.23, -6.06, 2.79], ["Ni", 14.67, -8.64, 9.03], ["Ni", 17.18, -11.4, -2.93], ["Ni", 2.85, -14.59, -2.96], ["Ni", 2.95, -11.47, -5.8], ["Ni", 2.89, -11.69, -2.9], ["Ni", 2.83, -11.57, -0.37], ["Ni", 2.8, -11.37, 3.36], ["Ni", 17.22, -5.36, -6.26], ["Ni", 2.91, -8.73, -5.72], ["Ni", 2.95, -8.74, -2.9], ["Ni", 3.03, -9.07, -0.03], ["Ni", 2.92, -8.64, 2.94], ["Ni", 2.49, -5.75, -9.21], ["Ni", 2.47, -5.92, -5.76], ["Ni", 2.89, -5.8, -2.98], ["Ni", 2.78, -5.34, -0.07], ["Ni", 2.94, -5.8, 2.9], ["Ni", 2.44, -3.05, -5.93], ["Ni", 2.83, -3.05, -2.94], ["Ni", 2.81, -2.89, -0.36], ["Ni", 2.91, 0.03, -0.1], ["Ni", 6.25, -14.17, -6.15], ["Ni", 5.73, -14.54, -2.89], ["Ni", 5.76, -11.49, -5.91], ["Ni", 5.72, -11.83, -2.86], ["Ni", 6.0, -11.59, 0.21], ["Ni", 5.8, -11.65, 2.96], ["Ni", 5.77, -8.31, -8.48], ["Ni", 5.78, -8.63, -5.9], ["Ni", 5.82, -8.8, -2.78], ["Ni", 5.83, -8.83, 0.13], ["Ni", 5.73, -8.74, 2.84], ["Ni", 5.9, -8.41, 5.49], ["Ni", 6.14, -5.6, -9.13], ["Ni", 6.18, -5.91, -5.66], ["Ni", 5.7, -5.74, -2.9], ["Ni", 5.83, -5.68, -0.09], ["Ni", 5.77, -5.57, 2.79], ["Ni", 6.13, -2.96, -5.94], ["Ni", 5.8, -2.9, -2.88], ["Ni", 5.85, -2.85, -0.1], ["Ni", 5.96, -2.78, 2.49], ["Ni", 5.45, -0.16, -0.12], ["Ni", 8.96, -14.56, -2.58], ["Ni", 8.56, -11.47, -6.4], ["Ni", 8.84, -11.69, -2.47], ["Ni", 8.77, -11.62, 0.15], ["Ni", 9.01, -11.88, 2.85], ["Ni", 8.62, -8.7, -5.53], ["Ni", 8.73, -8.76, -2.74], ["Ni", 8.73, -8.66, 0.1], ["Ni", 8.77, -8.25, 2.8], ["Ni", 8.76, -8.45, 5.88], ["Ni", 8.81, -5.73, -9.02], ["Ni", 8.75, -5.95, -5.75], ["Ni", 8.87, -6.23, -2.59], ["Ni", 8.79, -5.84, 0.0], ["Ni", 8.61, -5.72, 2.55], ["Ni", 8.51, -2.93, -6.04], ["Ni", 8.89, -2.6, -2.68], ["Ni", 8.84, -2.86, -0.02], ["Ni", 8.75, -2.85, 2.54], ["Ni", 9.22, 0.02, 0.11], ["Ni", 11.64, -14.41, -2.91], ["Ni", 11.69, -11.56, -5.63], ["Ni", 11.33, -11.76, -3.04], ["Ni", 11.9, -11.83, 0.39], ["Ni", 11.82, -11.52, 3.14], ["Ni", 11.65, -8.85, -5.55], ["Ni", 11.42, -9.26, -3.09], ["Ni", 11.88, -8.25, 0.48], ["Ni", 11.71, -8.57, 3.1], ["Ni", 11.23, -8.41, 5.75], ["Ni", 11.6, -5.64, -9.28], ["Ni", 11.69, -6.01, -5.42], ["Ni", 11.79, -5.64, -2.89], ["Ni", 11.82, -5.72, 0.23], ["Ni", 11.8, -5.66, 3.19], ["Ni", 11.68, -5.7, 5.93], ["Ni", 12.17, -2.67, -6.04], ["Ni", 11.91, -3.05, -2.71], ["Ni", 11.81, -2.98, 0.06], ["Ni", 11.71, -2.82, 3.12], ["Ni", 11.75, 0.0, 0.04], ["Ni", 11.61, 0.11, 2.87], ["Ni", 14.45, -14.37, -2.91], ["Ni", 14.84, -11.52, -3.13], ["Ni", 14.6, -11.65, 0.25], ["Ni", 14.62, -11.55, 3.21], ["Ni", 14.59, -8.57, -5.92], ["Ni", 15.09, -8.59, -3.33], ["Ni", 14.69, -8.71, 0.51], ["Ni", 14.64, -8.72, 3.09], ["Ni", 14.98, -8.45, 6.15], ["Ni", 14.55, -5.86, -5.82], ["Ni", 14.79, -5.8, -3.27], ["Ni", 14.7, -5.63, 0.57], ["Ni", 14.67, -5.67, 3.14], ["Ni", 14.85, -5.72, 5.88], ["Ni", 14.58, -2.78, -6.06], ["Ni", 14.65, -2.95, -2.73], ["Ni", 14.61, -2.9, 0.19], ["Ni", 14.63, -2.78, 3.1], ["Ni", 14.51, 0.0, 0.1], ["Ni", 14.53, 0.11, 3.0]]}, "run_times": ["relaxations with the learned potential PET-MAD, and not DFT, 5 runs (55 to 237 atoms): 29 to 191 s each on 4 vCPUs (AMD EPYC).", "PBEsol test for moments, in VASP, 4 runs (212 to 237 atoms): 1,815 to 3,183 s each on 32 vCPUs (AMD EPYC).", "PBEsol relaxation, in VASP, 8 runs (212 to 237 atoms): 665 to 9,086 s each on 32 vCPUs (AMD EPYC, Intel Xeon).", "r²SCAN single point with optical matrix elements, in VASP, 6 runs (212 to 237 atoms): 3,904 to 5,675 s each on 32 vCPUs (AMD EPYC, Intel Xeon).", "PBEsol single point with optical matrix elements, in VASP, 6 runs (212 to 237 atoms): 1,290 to 3,047 s each on 32 vCPUs (AMD EPYC, Intel Xeon).", "LDA single point with optical matrix elements, in VASP, 6 runs (212 to 237 atoms): 933 to 3,864 s each on 32 vCPUs (AMD EPYC, Intel Xeon)."]}